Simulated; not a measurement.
{"formula": "Zr5CuSn3", "space_group": "P6_3/mcm", "property": "optical response and colour of a metal", "method": {"name": "r²SCAN", "program": "dft", "known_error": "In our tests on 21 metals, its reflectance near 633 nm missed the measured one by 4 percentage points in the median, but by 19 to 28 in copper, TiN and AuAl₂, and in an earlier test by 38 in VN."}, "notes": ["The spectrum is that of independent particles, without local fields or spin–orbit coupling. The free electrons' damping isn't calculated, but taken as 0.1 eV. The transitions between bands are smeared by 0.1 eV, and their lifetimes, which would smooth peaks and dips, are left out.", "A reflectance is a flat surface's at normal incidence, and the colour is that of its mirror reflection in daylight. They and ε are means over polarisations. The film is free-standing and has that mean ε, and the sunlight is AM1.5G. The sphere is far smaller than the wavelength, and a value for a range is a mean over photon energy. The dip is the lowest clear local minimum from 390 to 750 nm, and its place is only rough.", "The lowest plasmon is taken as the first energy at which ε₁ rises through zero with an ε₂ under 2, or under 5 if that zero is sharp. The strongest peak of energy loss can lie far higher. Over 8 eV ε₁ often grazes zero, so the plasmon can be many eV wide, and another zero could have counted. Its energy hasn't been tested against measurement."], "values": {"unscreened_plasma_energy_of_free_electrons_eV": 2.66, "least_unscreened_plasma_energy_over_polarisations_eV": 1.92, "polarisation_of_plasmon_and_onset": "along c", "lowest_plasmon_eV": 16.46, "interband_onset_eV": null, "reflectance_percent": {"450 nm": 45, "550 nm": 48, "633 nm": 47, "650 nm": 46}, "permittivity_at_633_nm": {"ε1": 6.9, "ε2": 16}, "dip_in_reflectance": {"wavelength_nm": 700, "reflectance_percent": 45}, "interband_ε2": {"0.5 eV": 62, "0.75 eV": 23, "1 eV": 21, "1.25 eV": 25, "1.5 eV": 20, "2 eV": 16, "3 eV": 13, "5 eV": 11}, "colour_CIELAB": {"L*": 75, "a*": -2, "b*": 3, "C*": 4}, "sunlight_absorbed_by_an_opaque_piece_percent": 49, "daylight_through_a_10_nm_film_percent": 26, "width_of_hyperbolic_range_eV": 0.0, "absorption_of_a_small_sphere_in_water_um2_per_um3": {"400 to 700 nm": 14, "700 to 1350 nm": 6.2}, "mean_interband_ε2_from_800_to_2500_nm": 26}, "structure": {"cell": {"a": 8.651, "c": 5.869}, "sites": [["Zr", "4d", "1/3", "2/3", 0], ["Zr", "6g", 0.2616, 0, 0.25], ["Cu", "2b", 0, 0, 0], ["Sn", "6g", 0.6136, 0, 0.25]], "relaxed_in": "r²SCAN", "starting_structure": "a calculated one from the Materials Project"}, "ground_state": {"method": "r²SCAN", "program": "dft", "energy_above_hull_meV_per_atom": 0, "magnetic_order": "none"}, "notes_on_the_results": {"notes": ["The free electrons' plasma energy is 2.66 eV (1.9 across c and 3.7 along c). The plasmon is given for light polarised along c, where the crystal conducts best. That polarisation's ε₁ first rises through zero at 1.16 eV, but with an ε₂ of 23 that is too damped to count as a plasmon. The lowest zero that is sharp, or has little loss, is the plasmon at 16.46 eV.", "For light polarised along c, the ε₂ of the transitions between bands is already over 1 at 0.3 eV, the lowest energy that is looked at, so no onset is given. A clear window, in which it stays under 1 just above the plasmon, is looked for only where the plasmon lies under 5 eV.", "At 633 nm, by axis, ε is 11 + 15i across c and −1.4 + 17i along c. Depending on the polarisation, it reflects 44% across c and 53% along c, a contrast of 9 points.", "The absorption of a small sphere of it in water has no strong, clear peak between 0.5 and 5 eV, but rises to 42 μm² per μm³ by 5 eV. The sphere's plasmon needs ε₁ near −3.5 and a small ε₂.", "From 1.17 eV to 2.22 eV, ε₁ is negative for one polarisation and positive for another, and that is the widest of several such stretches. But to count as hyperbolic it has to be larger in size than ε₂ in both, and no such range is 0.05 eV wide. Within that stretch it comes nearest at 1.96 eV, where ε is 11 + 15i across c and −1.4 + 17i along c."]}, "run_times": {"this_property": ["r²SCAN single point with independent-particle optics (18 atoms, 200 k-points, 158 empty bands): 57 min on 4 vCPUs (AMD EPYC)."]}}